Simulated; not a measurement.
{"film": "amorphous InGaZnO₄", "defect": "an oxygen vacancy", "method": "Plane-wave PAW DFT in VASP 6.6.1, with the potentials In_d, Ga_d_GW, Zn, O and H, at 450 eV, in a periodic amorphous cell of about 72 metal atoms, made self-consistent at the one k-point (¼, ¼, ¼). Each run begins with a rough one in PBEsol, which in a charged cell gives a BRMIX warning, as it starts from neutral atoms. Every run is a single point at a structure that r²SCAN relaxed in our DFT code, in a cell that a learned potential had quenched. A defect's structure is a minimum from a search about one site. It needn't be the lowest there, nor its charge the stable one. The cell has one defect for about 100 O, and a uniform background cancels any charge. Its O are matched to the perfect film's by the least movement, which also names any vacant site, and a distance from the defect is from the nearest of that site and its H. r²SCAN and LAK are meta-GGAs, and HSE06 is a screened hybrid. A quadrupole coupling, as NMR sees it, is C_Q = eQV_zz/h, where V_zz is the largest principal value in size of the electric field gradient at the nucleus, with the atoms at rest and no spin. η is that tensor's asymmetry, from 0 to 1, and near 1 the sign of C_Q means little. Q is 2.85783 for ²H, −25.58 for ¹⁷O, 772 for ¹¹⁵In, 107 for ⁷¹Ga and 122 for ⁶⁷Zn, in mb (Pyykkö, Mol. Phys. 116, 1328, 2018), the last good to 8%. The cores are frozen, so their polarisation is left out. The atoms described are any H, any hydroxyl's O, the nearest metal to any H on metal and, where electrons are trapped, the nearby metal or pair of metals whose spheres gain most s electrons in r²SCAN. Beside an H, those must also match the metals that hold the electrons in our DFT code. If that leaves no O or no metal, the most changed one is added, which is that within 4 Å whose 1s level the defect moves most, up or down. In, Ga and Zn count as bonded to O within 2.65, 2.35 and 2.5 Å, and to H within 2.45, 2.2 and 2.25, and H to O within 1.3.", "film's_making": "The film is modelled by 8 cubic, periodic and stoichiometric cells of 168 atoms, with no surface and no hydrogen of their own. A learned potential cooled each from a melt, at 10 K/ps from 1,900 to 700 K, at no pressure. r²SCAN relaxed the cells to zero pressure, though a cube keeps a shear stress of about 1 GPa, and aged them: it put a vacancy (neutral, and +2) or a proton at each O, or a hydride beside each metal atom, relaxed, undid that and relaxed again, and kept any form that was over 0.04 eV lower with no O–O or metal–metal bond. A wider search can still find lower ones. A sputtered or ALD film isn't made so, and its structure may differ.", "known_errors": "Against PySCF's r²SCAN with all electrons in 11 small molecules, the gradients at In, Ga and Zn were on average 10 to 12% too small with the usual potentials, and 2 to 4% with semicore ones, which free the next s and p shells. With either they were about 4% too small at O, and 3% too large at H. In four cells of amorphous InGaZnO₄, semicore potentials raised In's by 10%, Ga's by 9% and Zn's by 4%. No value here is corrected for that. In five defects' cells with the usual potentials, a cutoff of 600 eV or four k-points moved an element's in r²SCAN by under 1% on average. No larger cell was tried, and no second code has repeated a film.", "lab_check": "Against seven measured couplings of Zn, Ga and O in crystalline oxides and hydroxides, r²SCAN's median miss was 20%, which misses our bar of 15%, LAK's 20% and HSE06's 18%. r²SCAN's were 20 to 26% too small at three Ga, 43% at the one Zn, and up to 17% too large at three O. With semicore potentials, which we tried afterwards, its median miss was 18%. We found none at In or H, or in a film.", "series": "Quadrupole couplings: oxygen vacancies in amorphous InGaZnO₄", "cell": {"name": "cell 4, site 130", "atoms_with_no_defect": "In24 Ga24 Zn24 O96", "side_Å": 12.96, "film's_density_g/cm³": 5.84}, "charge": "+2", "metals_about_the_vacant_site_in_the_perfect_film": "Ga2Zn", "atoms_within_4_Å_of_the_defect_or_described_below,_by_their_numbers_in_this_cell,_xyz_in_Å": "the vacant site: 0.00 0.00 0.00; O 154: -1.78 0.03 -0.06; Ga 29: -1.40 -1.24 -1.33; Zn 70: 2.25 0.50 -0.62; Ga 25: -1.59 0.39 1.74; O 118: 2.11 -0.21 1.27; O 159: -0.54 -2.49 -0.32; O 96: -0.25 1.59 2.29; Ga 47: 1.35 0.66 2.72; O 83: -1.40 2.82 -0.13; O 107: 1.68 0.98 -2.51; O 120: -1.14 -0.56 -3.01; O 143: 2.73 -1.36 -1.26; O 133: -1.83 -1.30 2.50; In 19: 1.42 -3.03 -0.87; Zn 59: -0.02 0.96 -3.33; Zn 57: -1.61 -2.81 1.23; In 21: -3.19 1.70 -0.30; Zn 66: -0.64 3.45 1.45; O 165: 3.19 2.11 -0.13; Ga 38: 2.92 -1.83 1.75; O 91: -3.14 1.39 1.91", "nuclei": [{"nucleus": "¹⁷O of atom 91", "is": "the most changed O within 4 Å", "neighbours_(and_how_many_O_each_metal_has)": "Ga at 1.85 Å (4 O), In at 2.19 Å (6 O), In at 2.23 Å (6 O), In at 2.63 Å (6 O)", "from_the_defect_Å": 3.93, "in_the_perfect_film": "Ga at 1.93 Å (5 O), In at 2.16 Å (6 O), In at 2.20 Å (6 O)", "moved_from_there_Å": 0.32, "in_the_perfect_film_in_r²SCAN": {"C_Q_MHz": 4.4, "η": 0.48}, "C_Q_MHz": {"r²SCAN": 4.1, "LAK": 3.84, "HSE06": 4.31}, "η": {"r²SCAN": 0.07, "LAK": 0.05, "HSE06": 0.1}}, {"nucleus": "⁶⁷Zn of atom 70", "is": "the most changed metal within 4 Å", "neighbours": "O at 1.93, 2.02, 2.02 and 2.03 Å; nearest metal In at 2.94 Å", "from_the_defect_Å": 2.39, "in_the_perfect_film": "O at 1.95, 2.02, 2.13, 2.16 and 2.18 Å; nearest metal In at 3.16 Å", "moved_from_there_Å": 0.46, "in_the_perfect_film_in_r²SCAN": {"C_Q_MHz": -16.2, "η": 0.64}, "C_Q_MHz": {"r²SCAN": 36.5, "LAK": 37.4, "HSE06": 36.7}, "η": {"r²SCAN": 0.24, "LAK": 0.24, "HSE06": 0.24}}], "other_atoms_within_4_Å": {"columns": "the atom (and its neighbours), its distance from the defect in Å, C_Q in MHz in the perfect film in r²SCAN, the same here in r²SCAN, LAK and HSE06, and η here in r²SCAN", "rows": ["O 154 (InGa2, was InGa3) 1.78 2.05 -4.75 -4.47 -4.92 0.86", "Ga 29 (4 O) 2.29 14.6 -21.1 -21.1 -22.2 0.90", "Ga 25 (4 O, was 5 O) 2.39 16.6 -7.9 -7.9 -8.1 0.91", "O 118 (Ga2Zn, was InGa2Zn) 2.47 3.16 4.18 3.84 4.38 0.19", "O 159 (InGaZn) 2.56 4.38 5.25 4.79 5.51 0.31", "O 96 (Ga2Zn2) 2.80 4.09 4.21 3.94 4.35 0.46", "Ga 47 (4 O) 3.11 16.3 -15.2 -15.3 -16.0 0.95", "O 83 (InGaZn) 3.15 4.00 4.39 4.03 4.59 0.45", "O 107 (InZn3) 3.17 -2.34 2.70 2.58 2.76 0.93", "O 120 (In2GaZn) 3.27 -2.89 -3.02 -2.85 -3.15 0.53", "O 143 (In2GaZn) 3.30 2.30 1.73 1.62 -1.89 0.97", "O 133 (Ga2Zn2) 3.36 2.80 3.36 3.30 3.42 0.41", "In 19 (5 O) 3.46 107 156 154 166 0.09", "Zn 59 (3 O) 3.46 53.4 50.8 51.8 51.4 0.24", "Zn 57 (4 O) 3.46 16.7 20.0 20.4 20.3 0.36", "In 21 (6 O) 3.62 230 182 180 191 0.69", "Zn 66 (4 O) 3.80 23.9 24.3 24.9 24.8 0.97", "O 165 (InGaZn) 3.83 5.10 5.26 4.78 5.51 0.76", "Ga 38 (4 O) 3.87 -11.7 -11.1 -11.2 -11.8 0.18"]}, "run_times": ["r²SCAN ground state, with core levels and field gradients, in VASP, 2 runs (167 to 168 atoms): 936 to 1,881 s each on 16 vCPUs (AMD EPYC, Intel Xeon).", "LAK ground state, with core levels and field gradients, in VASP (167 atoms): 1,095 s on 16 vCPUs (Intel Xeon).", "HSE06 ground state, with core levels and field gradients, in VASP (167 atoms): 3,581 s on 16 vCPUs (Intel Xeon)."]}